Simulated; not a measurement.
{"formula": "Na3CdIn3Br8", "space_group": "R-3m", "property": "effective masses", "method": {"name": "r²SCAN+rVV10 without spin–orbit coupling or phonons, as the bare bands' conductivity masses, averaged over each edge's carriers at 300 K", "program": "The DFT code and BoltzTraP2 26.3.1", "known_error": "In our tests against HSE06 with spin–orbit coupling, r²SCAN's mean masses were 8% off for the electrons of 12 semiconductors and 13% off for the holes of nine, which were mostly too light."}, "notes": ["A carrier's mass is the harmonic mean over directions.", "The distance to the next band is the least at one k-point, among the states within 0.1 eV of the edge.", "Spin–orbit coupling on its heavy atoms can change the masses markedly.", "Coordinates of k are in the reciprocal axes of the conventional cell.", "The remaining notes are on the crystal's structure and ground state.", "The gap of a halide in r²SCAN+rVV10 is typically 25 to 35% too narrow, by our tests."], "structure": {"cell": {"a": 8.416, "c": 23.102}, "sites": [["Na", "9d", 0.5, 0, 0.5], ["Cd", "3b", 0, 0, 0.5], ["In", "9e", 0.5, 0, 0], ["Br", "6c", 0, 0, 0.2381], ["Br", "18h", 0.1587, 0.8413, 0.5687]], "relaxed_in": "r²SCAN+rVV10", "starting_structure": "a calculated one from the Alexandria database"}, "values": {"electron_mass_mₑ": 0.61, "electron_masses_by_direction_mₑ": {"in the ab plane": 0.65, "along c": 0.53}, "electron_density_of_states_mass_mₑ": 0.59, "effective_density_of_conduction_states_at_300_K_per_cm3": 1.1e+19, "conduction_bottom_at": "Γ", "distance_to_the_next_conduction_band_eV": 0.29, "hole_mass_mₑ": 0.84, "hole_masses_by_direction_mₑ": {"in the ab plane": 3.0, "along c": 0.35}, "hole_density_of_states_mass_mₑ": 1.5, "effective_density_of_valence_states_at_300_K_per_cm3": 4.5e+19, "valence_top_at": "zone-boundary point k = (0, 0, 1.5)", "distance_to_the_next_valence_band_eV": 0.24}, "ground_state": {"method": "r²SCAN+rVV10", "program": "dft", "energy_above_hull_meV_per_atom": 48, "magnetic_order": "none"}, "run_times": {"this_property": ["r²SCAN+rVV10 single point with band energies, 6 runs (15 atoms, 25 k-points): from 15 s (bands at 80 k-points) to 43 s (bands at 320 k-points) on 16 vCPUs (Intel Xeon), summing to 2.6 min.", "BoltzTraP2, band interpolation and Boltzmann transport (15 atoms, 7 bands, 373 irreducible k-points): 8 s on 4 vCPUs (Intel Xeon).", "Together these used 42 vCPU-minutes."]}}